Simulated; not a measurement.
{"formula": "RbGdHgS3", "space_group": "Cmcm", "property": "Bader charges", "method": {"name": "r²SCAN+rVV10, with Bader's analysis of the density", "program": "our DFT code", "known_error": "In our tests on over 100 crystals, our DFT code's and VASP's mean charges of an element differed by 0.01 e in the median, and by about 0.3 e at most, in perchlorates, where our DFT code's match a calculation with all the electrons."}, "notes": ["A Bader charge is not an oxidation state: in a salt it's usually smaller, and in an alloy it also counts how the atoms share the space.", "Our own script averages the atoms' charges, and gives any maximum of the density on a bond between two like atoms of a non-metal or metalloid to those atoms.", "The values leave out spin–orbit coupling.", "The remaining notes are on the crystal's structure and ground state.", "The gap in r²SCAN+rVV10 is typically 20 to 30% too narrow, by our tests.", "r²SCAN+rVV10 can choose the wrong magnetic order, or give one to a crystal that really has none."], "values": {"mean_charges_e": {"Rb": 0.84, "Gd": 1.94, "Hg": 0.37, "S": -1.05}, "mean_basin_volumes_Å3": {"Rb": 27.8, "Gd": 16.6, "Hg": 22.6, "S": 31.5}}, "structure": {"cell": {"a": 4.13, "b": 14.609, "c": 10.701}, "sites": [["Rb", "4c", 0, 0.2624, 0.25], ["Gd", "4a", 0, 0, 0], ["Hg", "4c", 0, 0.5536, 0.25], ["S", "4c", 0, 0.9399, 0.25], ["S", "8f", 0, 0.3737, 0.5425]], "relaxed_in": "r²SCAN+rVV10", "starting_structure": "a calculated one, made by putting other elements into a structure from the Materials Project or the Crystallography Open Database and relaxing it with the learned potential PET-OMat"}, "ground_state": {"method": "r²SCAN+rVV10", "program": "our DFT code", "energy_above_hull_meV_per_atom": 24, "magnetic_order": "antiferromagnetic"}, "run_times": {"this_property": ["Our DFT code, r²SCAN+rVV10 single point with Bader charges (24 atoms, 72 k-points, spin-polarised): 2.4 min on 16 vCPUs (Intel Xeon)."]}}